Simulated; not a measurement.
{"series": "the O 1s line of O that is bonded to two Sn and one Si at an interface, from that of the rutile SnO₂ there, by the stack", "what_changes": "the stack, and the atom's own place and strain", "about": "These values are gathered from the members' own records, and the series may have further members that aren't given here. A pair of members is compared in the methods that have both. The methods disagree on it if two put it in opposite orders, each by more than any stated margin, and it's otherwise too close to tell if one is within that margin. Signs are counted likewise. A percentage is null where the mean size is within the margin. Agreement between methods doesn't show that they're right.", "quantities": [{"quantity": "its shift, in eV", "methods_and_checks": ["XPS binding energies by ΔSCF in VASP 6.6.1, with plane waves to 420 eV and PAW potentials, in the screened hybrid HSE06, the meta-GGA r²SCAN and the GGA PBEsol, each self-consistent. A binding energy is the total energy with one core electron taken from one atom, less the ground state's, with the atoms held. The valence electrons relax about the hole. The hole is spherical and has no spin, and the other core electrons are frozen, so there are no multiplets, spin–orbit splittings, satellites or widths. The structures were relaxed beforehand in our DFT code's HSE06. The runs have the one k-point (¼, ¼, ¼). The electron leaves the cell, and the hole's periodic images are removed by this study's own solution of Komsa and Pasquarello's model, with the layers' calculated optical permittivities. That leaves a lone hole at its nearest interface, with the thick layer on each side going on for ever, and with any layer of under 8.5 Å between them as it is. No layer has free carriers. Each binding energy is calculated as a difference from the same line in a gas, and put on an absolute scale by the measured O 1s at 539.9 eV in H₂O (as given in Huang, J. Chem. Theory Comput., 20, 7990, 2024). A shift uses no measured value. The valence edge of rutile SnO₂ is its bulk's, at the layer's middle in the clean stack, in each functional's own bands, and a crystal's includes spin–orbit coupling. Its distance from this cell's last filled level is our DFT code's, with r²SCAN's for PBEsol. A measurement from the Fermi level is higher by that level's height over the edge. Against measurements, this study's HSE06 values (r²SCAN's at metals) were off on average by 0.32 eV (28.4%) in 55 shifts of atoms at interfaces or defects (with the right sign in 50 of the 51 of 0.3 eV or more), 0.33 eV (12.1%) in 16 shifts between layers (with the right sign in 16 of the 16 of 0.3 eV or more) and 0.42 eV (42% of a typical shift of 1 eV) in 38 lines counted from another element's or from a metal's Fermi level. Our marks are 25% with nine right signs in ten for each of the first two groups, and 0.5 eV for the third. By those, the first misses. Without GeO₂'s values, whose miss led us to change Ge's PAW file, the first group was 0.29 eV (26.6%) off, and the first misses. 49 more measured values have no calculated one. A measured peak's assignment to a bonding is itself often inferred, and some were measured on another shell, as Ga's and Ge's 3d. Of the shifts in the first two groups, O's 12 were 0.50 eV (32.1%) off. As a test of the frozen core, HSE06's shifts between gas molecules were set against all-electron ΔSCF in PySCF: O 1s was, on average over 15 shifts, 0.02 eV (1%) off. Each value is one atom's, in one small model, and atoms of one bonding differ by a few tenths of an eV in a glass. The core is frozen but for the hole."], "members": [{"member": "O202 in a stack of amorphous SiO₂ on rutile SnO₂(101), 0.7 Å into the rutile SnO₂ from interface 2", "note": "In HSE06 the clean stack has filled states on O up to 0.5 eV over the crystal's valence edge, which can take a hole from a defect.", "HSE06": 1.08, "r²SCAN": 1.05, "PBEsol": 0.99}, {"member": "O216 in a stack of amorphous SiO₂ on rutile SnO₂(101), at interface 2", "note": "In HSE06 the clean stack has filled states on O up to 0.5 eV over the crystal's valence edge, which can take a hole from a defect.", "HSE06": 0.76, "r²SCAN": 0.76, "PBEsol": 0.74}], "agreement": {"margin": 0.1, "all methods": {"on_each_member's_sign": {"agree": 2, "disagree": 0}, "on_each_pair's_order": {"agree": 1, "disagree": 0}}, "r²SCAN against HSE06": {"on_each_member's_sign": {"agree": 2, "disagree": 0}, "on_each_pair's_order": {"agree": 1, "disagree": 0}, "mean_difference": -0.015, "mean_absolute_difference_as_percent_of_the_mean_size": 1.6, "mean_absolute_difference_in_changes_between_members_as_percent_of_their_mean_size": 9.4}, "PBEsol against HSE06": {"on_each_member's_sign": {"agree": 2, "disagree": 0}, "on_each_pair's_order": {"agree": 1, "disagree": 0}, "mean_difference": -0.055, "mean_absolute_difference_as_percent_of_the_mean_size": 6.0, "mean_absolute_difference_in_changes_between_members_as_percent_of_their_mean_size": 21.9}}}]}